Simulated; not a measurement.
{"formula": "V3Cr2B6", "space_group": "Cmmm", "property": "orbital make-up of the electronic states", "method": {"name": "r²SCAN, with Löwdin's projections of the states", "program": "our DFT code", "known_error": "In our tests on 61 crystals, our DFT code and VASP agreed within 0.05 eV on a centre and 1 point on a share nine times in ten, but another choice of orbitals often changes a share by 10 to 60% of itself, and typically moves a centre by 0.1 eV, or by 0.3 for an early metal's d and 0.7 for a metal's p."}, "notes": ["Our DFT code projects the states on free atoms' orbitals, made orthogonal by Löwdin's method, and our own script averages over energy, so counts and shares are approximate.", "A shell's centre is the mean energy of the middle 80% of its filled states, over all its element's atoms, and its marks are the means around their 10% and 90% points. Its count includes its share of the bonds, so a formally empty shell has one too.", "Energies are from the Fermi level, and states are counted down to −17 eV. A shell may have gaps between its marks, so its centre is a mean and needn't be a level. Weight in a distant band can pull a mark far out, and the centre too.", "Densities of states are of both spins, and are converged to about 5%, except beside narrow peaks and in dips. Those at the Fermi level are averaged over about 0.1 eV, so beside a steep edge they take in its tail.", "The rest of the states lies in shells that aren't named, such as most elements' outer s, or in no orbital, as between the atoms. Most metals' empty p shells aren't projected on, so their neighbours' counts and shares take in part of that weight.", "The remaining notes are on the crystal's structure and ground state.", "r²SCAN puts the magnetic metals Cr, Fe and Co too low in energy beside many of their compounds, so one that has been made can seem unstable, most of all where that element is among its competing phases."], "values": {"filled_shells": {"V 3d": {"electrons_per_atom": 3.9, "centre_eV": -3.05, "lower_mark_eV": -7.0, "upper_mark_eV": -0.6}, "Cr 3d": {"electrons_per_atom": 5.2, "centre_eV": -2.85, "lower_mark_eV": -6.3, "upper_mark_eV": -0.6}, "B 2p": {"electrons_per_atom": 2.6, "centre_eV": -5.46, "lower_mark_eV": -10.1, "upper_mark_eV": -2.8}}, "states_at_the_fermi_level_per_eV_per_atom": 0.5, "mean_states_per_eV_per_atom_in_ranges_from_the_fermi_level": {"−1.5 to 0 eV": 0.32, "−0.3 to 0 eV": 0.44, "0 to 0.3 eV": 0.51, "0 to 1.5 eV": 0.75}, "shares_at_the_fermi_level_percent": {"V 3d": 52, "Cr 3d": 39, "B 2p": 8, "the rest": 2}, "states_at_the_fermi_level_per_eV_per_atom_of_its_element": {"V 3d": 0.96, "Cr 3d": 1.08, "B 2p": 0.072}}, "structure": {"cell": {"a": 2.948, "b": 20.958, "c": 2.972}, "sites": [["V", "2a", 0, 0, 0], ["V", "4j", 0, 0.1939, 0.5], ["Cr", "4i", 0, 0.3831, 0], ["B", "4i", 0, 0.2741, 0], ["B", "4j", 0, 0.0858, 0.5], ["B", "4j", 0, 0.4587, 0.5]], "relaxed_in": "r²SCAN", "starting_structure": "a calculated one, made by putting other elements into a structure from the Materials Project or the Crystallography Open Database and relaxing it with the learned potential PET-OMat"}, "ground_state": {"method": "r²SCAN", "program": "our DFT code", "energy_above_hull_meV_per_atom": 16, "magnetic_order": "none"}, "notes_on_the_results": {"notes": ["Within 1.5 eV of the Fermi level the density of states, per eV and atom and averaged over about 0.1 eV, is highest (1.35) at +1.10 eV. Within 1.5 eV of the Fermi level it is lowest (0.20) at −1.00 eV."]}, "run_times": {"this_property": ["Our DFT code, r²SCAN single point with density of states (11 atoms, 12×12×12 k-mesh, 22×22×22 k-mesh for the density of states): 47 s on 16 vCPUs (AMD EPYC)."]}}